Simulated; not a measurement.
{"formula": "CsRb3Se2", "space_group": "Pmc2_1", "property": "band gap", "method": {"name": "HSE06, without phonons or spin–orbit coupling, but for the values that name the coupling", "program": "dft", "known_error": "In our tests on 150 semiconductors to which it gave 1 to 4 eV, HSE06 missed the measured gap by 0.3 eV on average, and was up to about 1 eV too narrow in ionic ones."}, "structure": {"cell": {"a": 5.334, "b": 10.258, "c": 8.539}, "sites": [["Cs", "2a", 0, 0.0663, 0], ["Rb", "2a", 0, 0.3259, 0.375], ["Rb", "2b", 0.5, 0.1758, 0.6795], ["Rb", "2b", 0.5, 0.4289, 0.0497], ["Se", "2a", 0, 0.362, 0.7722], ["Se", "2b", 0.5, 0.1443, 0.2797]], "relaxed_in": "r²SCAN+rVV10", "starting_structure": "a calculated one from the Alexandria database"}, "values": {"band_gap_eV": 2.82, "gap_type": "direct", "valence_top_at": "Γ", "conduction_bottom_at": "Γ", "least_direct_gap_eV": 2.82, "band_gap_with_spin_orbit_eV": 2.77}, "ground_state": {"method": "r²SCAN+rVV10", "program": "dft", "energy_above_hull_meV_per_atom": 2, "band_gap_eV": 2.4, "magnetic_order": "none"}, "notes_on_the_results": {"notes": ["The gap with spin–orbit coupling is HSE06's, less the 0.05 eV that the coupling takes from the gap in r²SCAN on this structure."]}, "run_times": {"this_property": ["HSE06 single point with band energies (12 atoms, 45 k-points, bands at 7 k-points): 27 s on 32 vCPUs (AMD EPYC).", "r²SCAN single point, 2 runs (12 atoms): 12 s (24 k-points) and 17 s (90 k-points) on 4 vCPUs (AMD EPYC).", "r²SCAN single point with band energies (12 atoms, 24 k-points, bands at 58 k-points): 15 s on 16 vCPUs (Intel Xeon).", "r²SCAN single point with band energies (12 atoms, 24 k-points, bands at 4 k-points): 13 s on 4 vCPUs (AMD EPYC).", "r²SCAN+SOC single point with band energies (12 atoms, 24 k-points, with a search for the band edges over many further k-points): 85 s on 16 vCPUs (AMD EPYC).", "Together these used 44 vCPU-minutes.", "Of these, the runs added for a study of the band edges with spin–orbit coupling (methods run: r²SCAN, r²SCAN+SOC) used 29 vCPU-minutes.", "A calculation may also rest on runs that weren't added for it."]}}